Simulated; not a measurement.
{"formula": "La2MgVO6", "space_group": "R-3", "property": "surface energy and band edges", "of": {"face": "(1 0 -1 4)", "termination": "O, with O at 0.08 Å and La2MgVO2 at 1.23 Å beneath it as cut"}, "method": {"name": "r²SCAN+U (U = 1 eV on V) on a slab", "program": "dft"}, "notes": ["The cut breaks 18.4 La–O (2.76 to 2.77 Å), 4.6 Mg–O (2.05 Å) and 4.6 V–O (1.93 Å) bonds per nm², for the two new faces together.", "In the slab, the orbitals that have a U started from the crystal's own filling. The free atoms were slightly shaken. The outer ions' other fillings weren't searched, and one may lie lower.", "The slab is bare and stoichiometric. A learned potential (PET-OMat) chose its cut and starting positions, from which r²SCAN+U relaxed it.", "The remaining notes are on the crystal's structure and ground state.", "r²SCAN+U can choose the wrong magnetic order, or give one to a crystal that really has none.", "A U can give moments to a compound with one d electron that really has none, as it does the metal SrVO₃, and VO₂, whose ions really pair."], "caution": "Some of these results are doubtful; see the notes after them.", "structure": {"cell": {"a": 5.574, "c": 13.274}, "sites": [["La", "6c", 0, 0, 0.2503], ["Mg", "3a", 0, 0, 0], ["V", "3b", 0, 0, 0.5], ["O", "18f", 0.01, 0.4384, 0.2475]], "relaxed_in": "r²SCAN+U (U = 1 eV on V)", "starting_structure": "a calculated one from the Materials Project", "slab": {"atoms": 40, "thickness_A": 10.9, "surface_cell": {"a": 5.57, "b": 7.81, "gamma": 90.0}}}, "values": {"surface_energy_J_per_m2": null, "ionisation_energy_eV": null, "electron_affinity_eV": null}, "ground_state": {"method": "r²SCAN+U", "program": "dft", "energy_above_hull_meV_per_atom": 0, "magnetic_order": "ferromagnetic"}, "notes_on_the_results": {"notes": ["Those differ slightly, which adds to the error of any difference between the runs, and can by itself fail a check.", "The slab, or the cell that it's set against, may not have kept the crystal's state of spins and orbitals. So its figures are unreliable, and none is given as a value."], "on_the_method": {"known_error": "None applies, since it gives no value."}}, "run_times": {"this_property": ["The learned potential PET-OMat, first guess at the structure, which DFT may not use (10 atoms): 7 s on 4 vCPUs (AMD EPYC).", "The learned potential PET-OMat, screening and relaxations of candidate slabs, 3 runs (at most 96 atoms): from 78 s (1 face) to 3.2 min (13 faces) on 16 vCPUs, summing to 5.8 min.", "r²SCAN+U relaxation in a fixed cell, 12 runs (spin-polarised): from 12 s (10 atoms, 108 k-points, 5 steps) to 19 min (100 atoms, 12 k-points, cell with vacuum, 7 steps) on 16 vCPUs, summing to 38 min.", "r²SCAN+U single point, 4 runs (10 atoms, spin-polarised): from 28 s (108 k-points) to 53 s (288 k-points) on 4 vCPUs (Intel Xeon), summing to 2.3 min.", "r²SCAN+U single point, 13 runs (spin-polarised): from 18 s (30 atoms, 9 k-points, cell with vacuum) to 13 min (100 atoms, 18 k-points, cell with vacuum) on 16 vCPUs, summing to 28 min.", "r²SCAN+U single point with band energies, 3 runs (spin-polarised, cell with vacuum): from 1.9 min (50 atoms, 36 k-points, bands at 38 k-points) to 9.1 min (100 atoms, 18 k-points, bands at 22 k-points) on 16 vCPUs, summing to 19 min.", "r²SCAN+U single point with band energies (10 atoms, 4×4×4 k-mesh, bands at 1 k-point, spin-polarised): 13 s on 4 vCPUs (Intel Xeon).", "HSE06 single point with band energies (10 atoms, 4×4×4 k-mesh, bands at 2 k-points, spin-polarised): 19 s on 16 vCPUs (AMD EPYC).", "HSE06 single point, 3 runs (spin-polarised, cell with vacuum): from 20 min (30 atoms, 9 k-points) to 3.4 h (60 atoms, 6 k-points) on 16 vCPUs, summing to 4.3 h.", "r²SCAN+U relaxation in a fixed cell, with its SCF unconverged (30 atoms, 9 k-points, spin-polarised, cell with vacuum): 3.3 min on 16 vCPUs (Intel Xeon).", "r²SCAN+U relaxation in a fixed cell (30 atoms, 9 k-points, spin-polarised, cell with vacuum, 16 steps): 58 min on 16 vCPUs (Intel Xeon).", "Together these used 110 vCPU-hours.", "These runs were for 4 cuts of its faces together."]}}